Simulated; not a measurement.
{"formula": "KNa2SbSe4", "space_group": "I-42m", "property": "spin–orbit splittings at the band edges", "method": {"name": "r²SCAN with spin–orbit coupling", "program": "dft", "known_error": "In our tests on 11 semiconductors with no atom heavier than tellurium, r²SCAN's split-off energies were typically 5% under the measured ones (in Carrier and Wei, arXiv:cond-mat/0403409), while its gaps are usually too narrow, and its spin splittings have had only one test against measurement (Sakano et al., arXiv:1205.3005)."}, "notes": ["The bands, and so the gap, were made self-consistent with spin–orbit coupling, with no atom moved.", "Coordinates of k are in the reciprocal axes of the conventional cell.", "The remaining notes are on the crystal's structure and ground state.", "The gap in r²SCAN+rVV10 is typically 20 to 30% too narrow, by our tests."], "structure": {"cell": {"a": 7.592, "c": 8.41}, "sites": [["K", "2a", 0, 0, 0], ["Na", "4d", 0, 0.5, 0.25], ["Sb", "2b", 0, 0, 0.5], ["Se", "8i", 0.1928, 0.1928, 0.3364]], "relaxed_in": "r²SCAN+rVV10", "starting_structure": "a calculated one from the Alexandria database"}, "values": {"r²SCAN_gap_without_the_coupling_eV": 1.79, "r²SCAN_gap_with_the_coupling_eV": 1.75, "valence_top_at": "zone-boundary point k = (0, 0, 1)", "conduction_bottom_at": "zone-boundary point k = (0, 0, 1)", "valence_split_off_energy_eV": 0.21, "valence_spin_splitting_meV": 2, "valence_spin_splitting_coefficient_α_eV_Å": 0.07, "conduction_spin_splitting_meV": 0, "conduction_spin_splitting_coefficient_α_eV_Å": "under 0.05"}, "ground_state": {"method": "r²SCAN+rVV10", "program": "dft", "energy_above_hull_meV_per_atom": 13, "magnetic_order": "none"}, "notes_on_the_results": {"notes": ["Without the coupling, the valence edge at the zone-boundary point k = (0, 0, 1) has three levels within 40 meV. With it, the second pair of levels there lies 11 meV lower than the first, and the third 216 meV lower. That fits one threefold level which the crystal field has split, with a split-off energy of 208 meV, though the levels' orbitals weren't examined.", "Without the coupling, the conduction edge isn't a threefold level that lies clear of the other bands, so it gets no split-off energy.", "Spins at the valence edge: the band's two branches lie 2.5 meV apart. The edge lies 0.021 Å⁻¹ from the zone-boundary point k = (0, 0, 1), where time reversal makes them meet, and under 1 meV higher than the band there. Near that point they part by 2αk, with a linear coefficient α of 0.07 eV Å across [0 0 1] and next to nothing along it. The two branches carry next to no spin.", "Spins at the conduction edge: the band's two branches lie within 1 meV of each other. Near the zone-boundary point k = (0, 0, 1) they have no splitting that is linear in k, or one with a coefficient under 0.05 eV Å."]}, "run_times": {"this_property": ["r²SCAN single point, 2 runs (8 atoms): 10 s (45 k-points) and 18 s (192 k-points) on 4 vCPUs (Intel Xeon).", "r²SCAN single point with band energies, 2 runs (8 atoms, 45 k-points): 8 s (bands at 3 k-points) and 17 s (bands at 34 k-points) on 4 vCPUs (Intel Xeon).", "r²SCAN+SOC single point with band energies (8 atoms, 45 k-points, with a search for the band edges over many further k-points): 44 s on 16 vCPUs (Intel Xeon).", "Together these used 15 vCPU-minutes."]}}